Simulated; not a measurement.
{"subject": "2H-WS₂ with Se on 6.25% of the S sites (2.3×10²¹ cm⁻³)", "series": ["Dopants on 6.25% of the S sites of 2H-WS₂ (2.3×10²¹ cm⁻³)", "Se on S in 2H-WS₂"], "host": {"name": "2H-WS₂", "space_group": "P6_3/mmc", "conventional_vectors_ang": {"a": [3.17, 0.0, 0.0], "b": [-1.585, 2.746, 0.0], "c": [0.0, 0.0, 12.494]}, "about": "Its lattice was relaxed beforehand in our DFT code, with r²SCAN+rVV10. It's the bulk layered crystal, and not a monolayer. Where the cell has several layers, only one holds a dopant.", "conduction_edge_at": "0.53 of the way from Γ to K", "valence_edge_at": "Γ"}, "cell": {"about": "One neutral dopant in a periodic cell with the undoped lattice, so the dopants form an ordered array, all of them substitutional, with no pairs, clusters or compensating defects. It doesn't show whether so much can be dissolved, or how much of it would be active in a real sample. In particular, one neutral dopant can't form a negative DX centre by taking another's electron.", "formula": "W8S15Se", "nearest_dopants_apart_ang": 6.3, "vectors_ang": [[3.17, 5.491, 0.0], [-3.17, 5.491, 0.0], [0.0, 0.0, 12.494]]}, "structure": {"method": "r²SCAN+rVV10 in VASP 6.6.1 (our patched build), on a k-mesh of 4×4×4, shifted off Γ, with our own optimiser. PBEsol first relaxed 6 starts with no symmetry in a cell of 72 atoms: the dopant on its site, with its neighbours moved out or in, with a bond broken in either of two ways, and shaken. r²SCAN+rVV10 then relaxed the lowest few there, each with the symmetry that it nearly had, and the best once more with no symmetry and a bond stretched. The lowest, and up to three others that might be lower at this concentration, were then relaxed in this cell. A form with less symmetry is taken only if it's lower by about 0.03 eV. In r²SCAN+rVV10, a dopant whose valence differs from the replaced atom's began with a moment, and unless one is given lost it, or was lower without it. A hybrid's own relaxation, which wasn't run, might trap a carrier that this leaves free.", "site": "S site, beside 3 W", "point_group": "3m", "keeps_the_site's_symmetry": true, "dopant's_move_ang": 0.14, "bonds_ang": ["W 2.525", "W 2.525", "W 2.525"], "the_replaced_atom's_bonds_ang": ["W 2.409", "W 2.409", "W 2.409"], "atoms_near_the_dopant_ang": ["Se 0.000 0.000 0.000", "W 0.000 1.843 1.725", "W 1.596 -0.922 1.725", "W -1.596 -0.922 1.725"]}, "lattice_strain": {"method": "r²SCAN+rVV10 in VASP 6.6.1 (our patched build): the doped cell's stress, less the undoped cell's and corrected for the plane waves' cutoff and the forces left on its atoms, over the host's stiffness. This is the strain that would free the cell, to first order, averaged over the dopant's orientations. It includes the free carriers' own effect. The bands below are at the undoped lattice, and the gap's further change is the undoped host's under this strain, in r²SCAN+rVV10.", "known_error": "Against measured lattices, for 17 dopants in Si, Ge, diamond, GaAs, GaSb and two oxides, the median error in the strain over the dopants' density was 0.25 Å³, or 9%, with every sign right, which passed our check. In those oxides, Nb's in SrTiO₃ was 1% too large, and Sn's in In₂O₃ 37% too small. It has no layered host.", "mean_linear_strain_percent": 0.33, "by_axis_percent": {"across c": 0.23, "along c": 0.531}, "linear_strain_over_the_dopants'_density_ang3": 1.44, "gap's_further_change_eV": 0.025}, "bands": {"method": "Each method is a self-consistent run in VASP 6.6.1 (our patched build) on the structure above, with a Gaussian smearing of 0.08 eV and no spin–orbit coupling. Our own script unfolds its orbitals by projecting them on the host's Bloch states. A doped cell's band edge is where most of the weight of the host's edge state has gone, so the dopant's own states may lie in the gap beyond it. Where the dopant splits degenerate states, an edge or valley is the mean of those that fold onto one k-point of the cell. Changes are from the same cell with no dopant, and an edge's own shift is against the mean potential at the cores of the host's atoms beyond the dopant's neighbours. A share on an atom is that of the weight within all the atoms' spheres. Carriers count as free where over half of their orbital (or 35%, if that gives a whole number of them) lies on the host's few states nearest the edge, or nearly all on its nearest dozen, and the edge itself holds some. Two filled orbitals that share one such state evenly count as one. The plane waves reach 330 eV, with the PAW files S_GW, Se_GW and W_sv. The array folds host states near the conduction edge onto each other, and the dopant's self-consistent potential mixes them. The scattering potential is the root-mean-square matrix element between those that first become nearly level, about 0.01 eV from the edge and 1.14 Å⁻¹ apart, times the cell's volume. Where a second band is nearly level at the same wavevector, the mean includes the element with it too, which may be zero by symmetry. In the Born approximation the rate of scattering between them goes as its square. It isn't a mobility, and says nothing of scattering between other states. It's left out where the dopant mixes them strongly with further levels.", "known_error": "For 11 isovalent dopants in tetrahedral hosts and In₂O₃, HSE06's change of gap, with the lattice free, always had the measured sign, and a median error of 0.02 eV, or 18% (15 to 34% in the meta-GGAs). It missed our check on the differences between one host's dopants. In our tests on F in ZnO and Al in Si, a cutoff of 620 eV with finer grids moved the meta-GGAs' change of gap, Fermi level and mass by at most 1%. For Al in 54 atoms of Si, a finer k-mesh moved HSE06's by 3%, 1% and under 1%. The array's shape matters. For 147 dopants in two shapes of cell, scaled to one concentration, r²SCAN's change of gap differed by a median of 0.012 eV (28% of it), and for one in ten by over 0.04 eV, or more than its own size.", "HSE06, a screened hybrid": {"k_mesh": "3×3×3, through Γ", "spin": "It was run without spin.", "outcome": "It gives no free carriers.", "undoped_gap_eV": 1.576, "gap_change_eV": -0.033, "conduction_edge": {"shift_eV": -0.03, "weight_kept_percent": 99, "on_the_dopant_percent": 3.5}, "valence_edge": {"shift_eV": 0.003, "weight_kept_percent": 100, "on_the_dopant_percent": 1.6}, "gap_between_the_cell's_filled_and_empty_bands_at_the_k_points_run_eV": 1.528, "next_valleys": [{"band": "conduction", "at": "0.25 of the way from K to H", "from_the_edge_when_undoped_eV": 0.125, "change_eV": 0.073}], "conduction_band_at_the_level_that_one_electron_for_each_dopant_would_reach": {"slope_over_the_undoped_band's": 1.04, "with_only_the_seven_nearest_put_down_to_the_array": 1.04, "with_the_array's_own_slowing": 1.04, "weight_kept_percent": 99, "on_the_dopant_percent": 2.9, "mostly_in_its_shell": "p", "on_the_replaced_atom_when_undoped_percent": 2.6}, "scattering_potential_for_electrons_eV_ang3": 5.0}, "r²SCAN, a meta-GGA": {"k_mesh": "6×6×6, shifted off Γ", "spin": "It was run without spin.", "outcome": "It gives no free carriers.", "undoped_gap_eV": 1.149, "gap_change_eV": -0.026, "conduction_edge": {"shift_eV": -0.025, "weight_kept_percent": 99, "on_the_dopant_percent": 3.5}, "valence_edge": {"shift_eV": 0.001, "weight_kept_percent": 100, "on_the_dopant_percent": 1.5}, "gap_between_the_cell's_filled_and_empty_bands_at_the_k_points_run_eV": 1.109, "next_valleys": [{"band": "conduction", "at": "0.25 of the way from K to H", "from_the_edge_when_undoped_eV": 0.168, "change_eV": 0.065}], "conduction_band_at_the_level_that_one_electron_for_each_dopant_would_reach": {"slope_over_the_undoped_band's": 1.04, "with_only_the_seven_nearest_put_down_to_the_array": 1.04, "with_the_array's_own_slowing": 1.04, "weight_kept_percent": 99, "on_the_dopant_percent": 2.8, "mostly_in_its_shell": "p", "on_the_replaced_atom_when_undoped_percent": 2.6}, "scattering_potential_for_electrons_eV_ang3": 5.0}, "TASK, a meta-GGA made for band gaps": {"k_mesh": "6×6×6, shifted off Γ", "spin": "It was run without spin.", "outcome": "It gives no free carriers.", "undoped_gap_eV": 1.374, "gap_change_eV": -0.03, "conduction_edge": {"shift_eV": -0.026, "weight_kept_percent": 96, "on_the_dopant_percent": 3.5}, "valence_edge": {"shift_eV": 0.004, "weight_kept_percent": 100, "on_the_dopant_percent": 1.5}, "gap_between_the_cell's_filled_and_empty_bands_at_the_k_points_run_eV": 1.329, "next_valleys": [{"band": "conduction", "at": "0.25 of the way from K to H", "from_the_edge_when_undoped_eV": 0.022, "change_eV": 0.07}], "conduction_band_at_the_level_that_one_electron_for_each_dopant_would_reach": {"slope_over_the_undoped_band's": 1.05, "with_only_the_seven_nearest_put_down_to_the_array": 1.04, "with_the_array's_own_slowing": 1.04, "weight_kept_percent": 98, "on_the_dopant_percent": 2.6, "mostly_in_its_shell": "p", "on_the_replaced_atom_when_undoped_percent": 2.6}, "scattering_potential_for_electrons_eV_ang3": 5.0}, "LAK, a meta-GGA made for gaps and bonding": {"k_mesh": "6×6×6, shifted off Γ", "spin": "It was run without spin.", "outcome": "It gives no free carriers.", "undoped_gap_eV": 1.193, "gap_change_eV": -0.022, "conduction_edge": {"shift_eV": -0.02, "weight_kept_percent": 99, "on_the_dopant_percent": 3.3}, "valence_edge": {"shift_eV": 0.002, "weight_kept_percent": 100, "on_the_dopant_percent": 1.5}, "gap_between_the_cell's_filled_and_empty_bands_at_the_k_points_run_eV": 1.157, "next_valleys": [{"band": "conduction", "at": "0.25 of the way from K to H", "from_the_edge_when_undoped_eV": 0.162, "change_eV": 0.064}], "conduction_band_at_the_level_that_one_electron_for_each_dopant_would_reach": {"slope_over_the_undoped_band's": 1.04, "with_only_the_seven_nearest_put_down_to_the_array": 1.04, "with_the_array's_own_slowing": 1.04, "weight_kept_percent": 99, "on_the_dopant_percent": 2.7, "mostly_in_its_shell": "p", "on_the_replaced_atom_when_undoped_percent": 2.6}, "scattering_potential_for_electrons_eV_ang3": 4.0}, "agreement": "The methods agree on the number of free carriers. At the undoped lattice the gap narrows in HSE06, r²SCAN, TASK and LAK."}, "run_times": ["PBEsol relaxation of a doped cell in VASP, 6 runs (72 atoms): 306 to 1,197 s each on 8 vCPUs (AMD EPYC, Intel Xeon).", "r²SCAN+rVV10 relaxation of a doped cell in VASP, 2 runs (72 atoms): 944 to 1,864 s each on 32 vCPUs (AMD EPYC, Intel Xeon).", "r²SCAN+rVV10 relaxation of a doped cell in VASP (24 atoms): 241 s on 8 vCPUs (AMD EPYC).", "r²SCAN+rVV10 stress of the doped cell in VASP (24 atoms): 673 s on 8 vCPUs (AMD EPYC).", "r²SCAN+rVV10 stress of the undoped cell in VASP (24 atoms): 889 s on 8 vCPUs (AMD EPYC).", "r²SCAN bands of the doped cell in VASP (24 atoms): 300 s on 16 vCPUs (AMD EPYC).", "r²SCAN bands of the undoped cell in VASP (24 atoms): 214 s on 16 vCPUs (Intel Xeon).", "TASK bands of the doped cell in VASP (24 atoms): 293 s on 16 vCPUs (AMD EPYC).", "TASK bands of the undoped cell in VASP (24 atoms): 199 s on 16 vCPUs (AMD EPYC).", "LAK bands of the doped cell in VASP (24 atoms): 287 s on 16 vCPUs (Intel Xeon).", "LAK bands of the undoped cell in VASP (24 atoms): 329 s on 16 vCPUs (AMD EPYC).", "HSE06 bands of the doped cell in VASP (24 atoms): 2,594 s on 32 vCPUs (AMD EPYC).", "HSE06 bands of the undoped cell in VASP (24 atoms): 2,078 s on 32 vCPUs (AMD EPYC)."]}